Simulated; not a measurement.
{"formula": "Eu2Au3Al4Si2", "space_group": "Cmmm", "property": "Mössbauer parameters", "of": {"nucleus": "197Au"}, "method": {"name": "r²SCAN", "program": "dft", "known_error": "Those of linear gold(I) were 11 to 38% too small, and those of square-planar gold(III) up to 1.9 mm/s off, most of all where the measured one is near zero. These runs use the DFT code's usual PAW data, as the ground state did."}, "notes": ["The hyperfine field rests on the calculated magnetic order, leaves out its orbital and dipolar parts, which can be as large, and isn't given as a value. It has hardly been tested at this nucleus, and may be several times off.", "Spin–orbit coupling is left out, which can move the gradients at and beside Eu and Au. In our tests it moved some heavy elements' by next to nothing, and Bi's in Bi₂Se₃ by over half.", "The gradients are those of the magnetic state, whose order, uneven filling of the orbitals or slight distortion can give a site a gradient or an asymmetry that the structure's symmetry forbids.", "The line was fitted to shifts from −1.47 to +2.45 mm/s, so one outside that range may be further off.", "The remaining notes are on the crystal's structure and ground state.", "r²SCAN puts Eu's filled 4f levels too high, which narrows the gap of a compound of divalent Eu or closes it, and its volume can be 5% too small.", "r²SCAN can choose the wrong magnetic order in a metal."], "structure": {"cell": {"a": 4.181, "b": 24.26, "c": 4.325}, "sites": [["Eu", "4i", 0, 0.1773, 0], ["Au", "2a", 0, 0, 0], ["Au", "4j", 0, 0.3773, 0.5], ["Al", "4i", 0, 0.4375, 0], ["Al", "4j", 0, 0.0603, 0.5], ["Si", "4j", 0, 0.2755, 0.5]], "relaxed_in": "r²SCAN", "starting_structure": "a calculated one, made by putting other elements into a structure from the Materials Project or the Crystallography Open Database and relaxing it with the learned potential PET-OMat"}, "values": {"sites": {"Au1": {"isomer_shift_mm_per_s": null, "quadrupole_splitting_mm_per_s": 1.33, "Vzz_1e21_V_per_m2": 12.5, "asymmetry": 0.22, "Vzz_axis": "along b", "contact_hyperfine_field_T": null}, "Au2": {"isomer_shift_mm_per_s": null, "quadrupole_splitting_mm_per_s": -1.61, "Vzz_1e21_V_per_m2": -14.8, "asymmetry": 0.41, "Vzz_axis": "along b (towards a neighbouring Si)", "contact_hyperfine_field_T": null}}}, "ground_state": {"method": "r²SCAN", "program": "dft", "energy_above_hull_meV_per_atom": 0, "magnetic_order": "antiferromagnetic"}, "notes_on_the_results": {"notes": ["The parameters are for atoms at rest. Velocities are for the γ ray of 77.3 keV. The splitting has the sign of eQVzz, for the ground level's tabulated quadrupole moment Q of +547 mb (Stone, IAEA, INDC(NDS)-0833, 2021). A site's number counts its element's sites in the structure's order.", "At Au1 the isomer shift comes out as +5.78 mm/s.", "At Au1 the calculation gives a contact hyperfine field of zero.", "At Au2 the isomer shift comes out as +5.05 mm/s.", "At Au2 the calculation gives a contact hyperfine field of zero.", "By Löwdin's projections in the DFT code, Au1's d orbitals hold 9.50 electrons, and dxy + dx²−y² − (dxz + dyz)/2 − dz² is −0.02, with z along the axis of Vzz; Au2's d orbitals hold 9.53 electrons, and dxy + dx²−y² − (dxz + dyz)/2 − dz² is +0.03, with z along the axis of Vzz. These counts move charge from anions to cations, so they compare only between sites with like neighbours, and to about 0.03 electron. A positive imbalance makes Vzz more positive, but uneven p orbitals, which aren't counted, often outweigh it.", "The isomer shift is against a source in Pt, from the density at the nucleus by a straight line that is fitted to the measured shifts of 12 sites. It misses those by nearly a fifth of their range, so the shift isn't given as a value.", "The remaining notes are on the crystal's structure and ground state.", "Spin–orbit coupling takes the ground state's density of states at the Fermi level from 0.50 to 0.63 per eV per atom."]}, "run_times": {"this_property": ["r²SCAN single point with electric field gradients (22 atoms, 484 k-points, spin-polarised): 4.0 min on 16 vCPUs (Intel Xeon).", "r²SCAN single point with electric field gradients on a coarser k-mesh as a check (22 atoms, 192 k-points, spin-polarised): 68 s on 16 vCPUs (Intel Xeon).", "r²SCAN single point (22 atoms, 240 k-points, spin-polarised): 3.8 min on 16 vCPUs (Intel Xeon).", "Together these used 2.4 vCPU-hours."]}}